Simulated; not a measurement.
{"formula": "Mg2Ni3Sn2", "space_group": "R3m", "property": "Bader charges", "method": {"name": "r²SCAN, with Bader's analysis of the density", "program": "our DFT code", "known_error": "In our tests on over 100 crystals, our DFT code's and VASP's mean charges of an element differed by 0.01 e in the median, and by about 0.3 e at most, in perchlorates, where our DFT code's match a calculation with all the electrons."}, "notes": ["Sites are numbered by element in the order of the structure's list, and are given only where an element's atoms differ by 0.05 e or more.", "A Bader charge is not an oxidation state: in a salt it's usually smaller, and in an alloy it also counts how the atoms share the space.", "Our own script averages the atoms' charges, and gives any maximum of the density on a bond between two like atoms of a non-metal or metalloid to those atoms.", "Electrons between the atoms, as in an electride, count as an atom's unless the density has a maximum there.", "The values leave out spin–orbit coupling."], "values": {"mean_charges_e": {"Mg": 1.59, "Ni": -0.86, "Sn": -0.3}, "charges_of_unlike_sites_e": {"Ni1": -1.07, "Ni2": -0.89, "Ni3": -0.62, "Sn1": -0.15, "Sn2": -0.45}, "mean_basin_volumes_Å3": {"Mg": 5.7, "Ni": 17.3, "Sn": 24.3}}, "structure": {"cell": {"a": 4.31, "c": 20.846}, "sites": [["Mg", "3a", 0, 0, 0], ["Mg", "3a", 0, 0, 0.4903], ["Ni", "3a", 0, 0, 0.125], ["Ni", "3a", 0, 0, 0.6166], ["Ni", "3a", 0, 0, 0.8712], ["Sn", "3a", 0, 0, 0.2485], ["Sn", "3a", 0, 0, 0.7438]], "relaxed_in": "r²SCAN", "starting_structure": "a calculated one from the Open Quantum Materials Database"}, "ground_state": {"method": "r²SCAN", "program": "our DFT code", "energy_above_hull_meV_per_atom": 0, "magnetic_order": "none"}, "run_times": {"this_property": ["Our DFT code, r²SCAN single point with Bader charges (7 atoms, 864 k-points): 31 s on 4 vCPUs (AMD EPYC)."]}}